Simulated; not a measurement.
{"formula": "BaAlSiH", "space_group": "P3m1", "property": "lattice thermal conductivity", "of": {"temperature_K": 300}, "method": {"name": "the phonons' Boltzmann equation with three-phonon, four-phonon and isotope scattering, and wave-like tunnelling between branches, on forces from r²SCAN", "program": "The DFT code, phono3py 4.13 and FourPhonon 1.3, with our own scripts for the force constants", "known_error": "In our test of r²SCAN near 300 K on 44 crystals that are bonded in three dimensions, it lay typically 13% above single crystals' measured values and 50% above polycrystals', and one in ten was off by a factor of 2. None of those was a metal or a magnet, or held hydrogen."}, "notes": ["The conductivity is a mean over directions, for the perfect lattice as it is at 0 K, whether or not that survives to this temperature.", "The force constants were fitted to the forces in 150 randomly displaced supercells, with Born charges found by perturbation theory with r²SCAN.", "The strongest bonds set the cubic forces' share, which says little of a loosely held atom.", "The carriers' medians are weighted by the heat that each mode carries, and that of the free path needn't be the product of the other two. These medians follow whichever modes still carry the heat, so more scattering can raise them.", "Branches are counted from the lowest at each wavevector.", "The phonons' mesh has 3,757 wavevectors, and a listed mode's share of the heat is that of all its equivalent wavevectors together. The modes nearest Γ also stand for the longer waves that the mesh misses, so their shares, and those of the lowest frequencies, depend on the mesh.", "Tunnelling between branches is in the conductivity, and is left out of the shares of the heat and of the medians.", "The grains' walls are taken to scatter every phonon. The values by axis within one grain include tunnelling.", "The crystal is taken as perfectly ordered, and any mixing of its elements on one kind of site, as in a solid solution, would usually lower the conductivity, and greatly if their masses differ widely.", "Hydrogen's zero-point motion is large, and its effect on the force constants is left out. In our test, r²SCAN gave LiH 1.5 times its measured conductivity, and NaH 3 times a pressed pellet's.", "Wavevectors q are in the reciprocal axes of the conventional cell."], "structure": {"cell": {"a": 4.318, "c": 5.257}, "sites": [["Ba", "1a", 0, 0, 0], ["Al", "1b", "1/3", "2/3", 0.4622], ["Si", "1c", "2/3", "1/3", 0.5419], ["H", "1b", "1/3", "2/3", 0.1338]], "relaxed_in": "r²SCAN", "starting_structure": "a calculated one from the Materials Project"}, "values": {"conductivity_W_per_m_K": 11, "conductivity_by_axis_W_per_m_K": {"a": 12, "b": 12, "c": 8.7}, "isotopically_pure_conductivity_W_per_m_K": 11, "conductivity_in_100_nm_grains_W_per_m_K": 5.8, "conductivity_by_axis_within_one_100_nm_grain_W_per_m_K": {"a": 7.0, "b": 7.0, "c": 3.4}, "frequency_below_which_heat_is_carried_in_100_nm_grains_cm-1": {"50%": 83, "90%": 282}, "percent_of_heat_by_the_lowest_three_branches_in_100_nm_grains": 59, "lattice_thermal_diffusivity_mm2_per_s": 7.9, "isochoric_heat_capacity_MJ_per_m3_K": 1.43, "heat_carriers": {"median_free_path_nm": 130, "median_speed_km_per_s": 2.9, "median_lifetime_ps": 43, "percent_of_heat_capacity_that_carries_half_the_heat": 1.2}, "frequency_below_which_heat_is_carried_cm-1": {"50%": 51, "90%": 201}, "percent_of_heat_by_frequency_cm-1": {"0 to 50": 46, "50 to 100": 30, "100 to 150": 2, "150 to 200": 12, "200 to 250": 3, "250 to 300": 3, "over 300": 4}, "percent_of_heat_by_branch": {"1": 25, "2": 24, "3": 29, "4": 1, "5": 7, "6": 8, "7 to 12": 7}, "modes_that_carry_the_most_heat": [{"branch": 3, "at": "q = (1/17, 0, 0)", "equivalent_wavevectors": 6, "frequency_cm-1": 31, "speed_km_per_s": 5.7, "lifetime_ps": 120, "percent_of_heat": 4.9}, {"branch": 3, "at": "q = (1/17, 0, 1/13)", "equivalent_wavevectors": 6, "frequency_cm-1": 35, "speed_km_per_s": 4.7, "lifetime_ps": 110, "percent_of_heat": 2.7}, {"branch": 3, "at": "q = (0, 1/17, 1/13)", "equivalent_wavevectors": 6, "frequency_cm-1": 41, "speed_km_per_s": 5.5, "lifetime_ps": 74, "percent_of_heat": 2.5}, {"branch": 2, "at": "q = (1/17, 0, 0)", "equivalent_wavevectors": 6, "frequency_cm-1": 18, "speed_km_per_s": 3.6, "lifetime_ps": 120, "percent_of_heat": 2.1}, {"branch": 3, "at": "q = (0, 0, 1/13)", "equivalent_wavevectors": 2, "frequency_cm-1": 21, "speed_km_per_s": 4.4, "lifetime_ps": 240, "percent_of_heat": 1.9}, {"branch": 3, "at": "q = (1/17, 1/17, 0)", "equivalent_wavevectors": 6, "frequency_cm-1": 50, "speed_km_per_s": 4.8, "lifetime_ps": 84, "percent_of_heat": 1.9}, {"branch": 2, "at": "q = (0, 1/17, 1/13)", "equivalent_wavevectors": 6, "frequency_cm-1": 20, "speed_km_per_s": 2.8, "lifetime_ps": 200, "percent_of_heat": 1.7}, {"branch": 2, "at": "q = (1/17, 1/17, 1/13)", "equivalent_wavevectors": 12, "frequency_cm-1": 35, "speed_km_per_s": 3.7, "lifetime_ps": 66, "percent_of_heat": 1.6}], "heat_capacity_weighted_anharmonic_linewidth_percent_of_frequency": 1.1, "cubic_forces_at_classical_thermal_displacements_percent_of_harmonic": 20, "four_phonon_percent_of_heat_carrying_phonons_scattering": 5, "tunnelling_percent_of_conductivity": 1}, "ground_state": {"method": "r²SCAN", "program": "dft", "energy_above_hull_meV_per_atom": 0, "magnetic_order": "none"}, "notes_on_the_results": {"notes": ["The conductivity would be 2% lower in the relaxation-time approximation.", "Our own correction for the longest sound waves, which phono3py's mesh samples poorly, gives 9% of the conductivity.", "No value is given without four-phonon scattering, since it came out over three times as high or unphysical, as can happen where a mode has almost no three-phonon decay on the mesh.", "By the fitted force constants, the lowest optical mode at Γ is 139 cm⁻¹, moving the atoms mostly perpendicular to c, with 37% of its kinetic energy on Si, 34% on Al and 29% on Ba; and the lowest mode of the waves that double the cell, at L, is 74 cm⁻¹, moving the atoms mostly along c, with 95% of its kinetic energy on Ba. A mode can be low because its atoms are heavy, so these shares needn't show which atom is held most loosely.", "A separate calculation of its harmonic spectrum, by frozen waves, found no imaginary mode at its own wavevectors.", "The remaining notes are on the crystal's structure and ground state.", "At its size, the gap in r²SCAN is typically 20 to 40% too narrow, by our tests, and can be under half the real one."]}, "run_times": {"this_property": ["Drawing of randomly displaced supercells: 1 s on 4 vCPUs (Intel Xeon).", "r²SCAN single point, 148 runs: from 6 s (16 atoms, 16 k-points) to 20 s (28 atoms, 16 k-points) on 4 vCPUs (AMD EPYC), summing to 29 min.", "r²SCAN single point, 6 runs (32 atoms): from 8 s (18 k-points) to 10 s (3×3×3 k-mesh) on 16 vCPUs (AMD EPYC), summing to 52 s.", "r²SCAN DFPT permittivity and Born charges with their ground state (4 atoms, 288 k-points, 972-point k-mesh for the density and further k-points of its own for the field's response): 45 s on 4 vCPUs (AMD EPYC).", "phono3py and FourPhonon, phonon Boltzmann transport with three-phonon scattering and randomly sampled four-phonon processes, after a fit of force constants to given forces (4 atoms, 3,757 three-phonon q-points): 3.2 min on 16 vCPUs (AMD EPYC).", "Together these used 3.1 vCPU-hours."]}}